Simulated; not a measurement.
{"formula": "LaIr2Zn4", "space_group": "P4_2/mnm", "property": "electric field gradients and quadrupole couplings", "method": {"name": "r²SCAN", "program": "dft", "known_error": "These runs use's own PAW data, which differ from the ground state's."}, "notes": ["The gradients are for atoms at rest. Vzz is the tensor's principal value of largest size. A coupling is the size of eQVzz/h, for the isotope's tabulated quadrupole moment Q (Stone, IAEA, INDC(NDS)-0833, 2021).", "Spin–orbit coupling is left out, which can move the gradients at and beside Ir. In our tests it moved some heavy elements' by next to nothing, and Bi's in Bi₂Se₃ by over half."], "caution": "Some of these results are doubtful; see the notes after them.", "structure": {"cell": {"a": 7.722, "c": 4.035}, "sites": [["La", "2a", 0, 0, 0], ["Ir", "4f", 0.2891, 0.2891, 0], ["Zn", "8i", 0.1493, 0.5917, 0]], "relaxed_in": "r²SCAN", "starting_structure": "a calculated one from the Alexandria database"}, "values": {"sites": {"La": {"Vzz_1e21_V_per_m2": -8.18, "asymmetry": 0.56, "isotope": "139La", "quadrupole_coupling_size_MHz": 40.8, "highest_NQR_line_MHz": 8.45}, "Ir": {"Vzz_1e21_V_per_m2": -27.0, "asymmetry": 0.86, "Vzz_axis": "at right angles to c", "isotope": "191Ir", "quadrupole_coupling_size_MHz": 532, "highest_NQR_line_MHz": 297}, "Zn": {"Vzz_1e21_V_per_m2": 7.29, "asymmetry": 0.48, "isotope": "67Zn", "quadrupole_coupling_size_MHz": 21.5, "highest_NQR_line_MHz": 6.19}}}, "ground_state": {"method": "r²SCAN", "program": "dft", "energy_above_hull_meV_per_atom": 31, "magnetic_order": "none"}, "notes_on_the_results": {"notes": ["By Löwdin's projections in the DFT code, Ir's d orbitals hold 8.53 electrons, and dxy + dx²−y² − (dxz + dyz)/2 − dz² is 0.00, with z along the axis of Vzz. These counts move charge from anions to cations, so they compare only between sites with like neighbours, and to about 0.03 electron. A positive imbalance makes Vzz more positive, but uneven p orbitals, which aren't counted, often outweigh it.", "The gradient at Ir is less sure than the known error says.", "At La and Zn, a coarser mesh of k-points may change the gradient by up to a quarter, or by 0.04 × 10²¹ V/m² where it is small.", "Where the asymmetry is near 1, Vzz's sign and axis say little."]}, "run_times": {"this_property": ["r²SCAN single point with electric field gradients (14 atoms, 784 k-points): 52 s on 4 vCPUs (Intel Xeon).", "r²SCAN single point with electric field gradients on a coarser k-mesh as a check (14 atoms, 384 k-points): 43 s on 4 vCPUs (Intel Xeon).", "r²SCAN single point (14 atoms, 384 k-points): 46 s on 4 vCPUs (AMD EPYC).", "Together these used 9.4 vCPU-minutes."]}}